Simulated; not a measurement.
{"formula": "Fe3Co", "space_group": "Pmma", "property": "optical response and colour of a metal", "method": {"name": "r²SCAN", "program": "dft", "known_error": "In our tests on 21 metals, its reflectance near 633 nm missed the measured one by 4 percentage points in the median, but by 19 to 28 in copper, TiN and AuAl₂, and in an earlier test by 38 in VN."}, "notes": ["The spectrum is that of independent particles, without local fields or spin–orbit coupling. The free electrons' damping isn't calculated, but taken as 0.1 eV. The transitions between bands are smeared by 0.1 eV, and their lifetimes, which would smooth peaks and dips, are left out.", "A reflectance is a flat surface's at normal incidence, and the colour is that of its mirror reflection in daylight. They and ε are means over polarisations. The film is free-standing and has that mean ε, and the sunlight is AM1.5G. The sphere is far smaller than the wavelength, and a value for a range is a mean over photon energy.", "These are the figures of the magnetic order that is given, and can change much with that order. The plasma energy and colour can be far off if the moments are false.", "The lowest plasmon is taken as the first energy at which ε₁ rises through zero with an ε₂ under 2, or under 5 if that zero is sharp. The strongest peak of energy loss can lie far higher.", "The remaining notes are on the crystal's structure and ground state.", "r²SCAN puts the magnetic metals Cr, Fe and Co too low in energy beside many of their compounds, so one that has been made can seem unstable, most of all where that element is among its competing phases.", "r²SCAN can give a metal moments that are too large, or that the real one lacks, and can choose the wrong order."], "caution": "The crystal's structure or ground state is in some doubt; see the notes after the results.", "values": {"unscreened_plasma_energy_of_free_electrons_eV": 6.2, "least_unscreened_plasma_energy_over_polarisations_eV": 6.05, "polarisation_of_plasmon_and_onset": "none, as they are those of the mean ε", "lowest_plasmon_eV": 7.05, "interband_onset_eV": null, "reflectance_percent": {"450 nm": 51, "550 nm": 53, "633 nm": 55, "650 nm": 55}, "permittivity_at_633_nm": {"ε1": -2.0, "ε2": 19}, "interband_ε2": {"0.5 eV": 43, "0.75 eV": 29, "1 eV": 24, "1.25 eV": 22, "1.5 eV": 20, "2 eV": 19, "3 eV": 16, "5 eV": 5.6}, "plasmonic_quality_−ε1/ε2_at_633_nm": 0.1, "colour_CIELAB": {"L*": 78, "a*": 1, "b*": 2, "C*": 2}, "sunlight_absorbed_by_an_opaque_piece_percent": 38, "daylight_through_a_10_nm_film_percent": 24, "width_of_hyperbolic_range_eV": 0.0, "absorption_of_a_small_sphere_in_water_um2_per_um3": {"400 to 700 nm": 14, "700 to 1350 nm": 5.7}, "mean_interband_ε2_from_800_to_2500_nm": 26}, "structure": {"cell": {"a": 2.831, "b": 4.022, "c": 8.059}, "sites": [["Fe", "2e", 0.25, 0, 0.1258], ["Fe", "2e", 0.25, 0, 0.6249], ["Fe", "2f", 0.25, 0.5, 0.3713], ["Co", "2f", 0.25, 0.5, 0.8773]], "relaxed_in": "r²SCAN", "starting_structure": "a calculated one from the Alexandria database"}, "ground_state": {"method": "r²SCAN", "program": "dft", "energy_above_hull_meV_per_atom": 27, "magnetic_order": "ferromagnetic"}, "notes_on_the_results": {"notes": ["The free electrons' plasma energy is 6.20 eV (6.4 along a, 6.2 along b and 6.0 along c). With the transitions between bands, the lowest plasmon lies at 7.05 eV, where the mean ε₁ rises through zero and ε₂, with the free electrons' part, is 2.3. With such a loss a zero counts only if its width is under a fifth of its energy, and this one's width is 1.12 eV. By axis, the lowest plasmons are: 7.08 eV along a, 7.04 eV (a zero at 2.32 eV is too damped) along b and 7.03 eV (a zero at 2.59 eV is too damped) along c.", "Up to 8 eV, the mean ε₂ of the transitions between bands has a local peak of 5.9 at 7.7 eV. It is already over 1 at 0.3 eV, the lowest energy that is looked at, so no onset is given. A clear window, in which it stays under 1 just above the plasmon, is looked for only where the plasmon lies under 5 eV.", "The absorption of a small sphere of it in water has no strong, clear peak between 0.5 and 5 eV, but rises to 85 μm² per μm³ by 5 eV. The sphere's plasmon needs ε₁ near −3.5 and a small ε₂.", "From 2.59 eV to 3.25 eV, ε₁ is negative for one polarisation and positive for another, and that is the widest of several such stretches. But to count as hyperbolic it has to be larger in size than ε₂ in both, and no such range is 0.05 eV wide. Within that stretch it comes nearest at 3.08 eV, where ε is −1.6 + 16i along a, −0.91 + 16i along b and 0.84 + 17i along c.", "The remaining notes are on the crystal's structure and ground state.", "Another structure of this formula, one from the Materials Project in space group P4/mmm, lies 21 meV per atom below the crystal."]}, "run_times": {"this_property": ["r²SCAN single point with independent-particle optics (8 atoms, 936 k-points, 468-point k-mesh for the optics, 149 bands, k·p interpolation between the k-points, spin-polarised): 2.0 min on 16 vCPUs (AMD EPYC)."]}}